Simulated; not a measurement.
{"property": "migration barrier of a dopant or an impurity", "host": "GaAs", "host_structure": "zinc-blende", "guest": "Ni", "defect": "interstitial Ni", "charge": 1, "unpaired_electrons": 1, "choice_of_charge": "A rough first look in r²SCAN tried the charges +2, +1 and 0, and set aside +2, for which it had no lowest form that held its carriers. This one was taken as the lowest of the rest over part of the gap. It needn't be the stable one at a given Fermi level.", "definition": "The highest point of the lowest path that was found on which the guest can travel without end in at least one direction, counted from the defect's lowest form (a form is a relaxed local minimum), at a fixed charge and spin. As for diffusion in equilibrium, the path needn't pass through that form, though a guest that starts there has to get out of it first. The guest may take a host atom's site while that atom stays beside it (within 3.3 Å for the lowest form, unless the path has a lower one, and about 4.7 Å on the way, or 0.3 Å more in the larger cell). It leaves out the energy to form the defect, and any trapping at others.", "method": "Plane-wave PAW DFT in our DFT code, on the host's r²SCAN lattice, with the supercell fixed and all atoms free. Forms were relaxed from many starts and joined by climbing-image elastic bands, in r²SCAN at 420 eV, in 64 sites with 2×2×2 k-points. The search then went on from its low forms and hops in 216 sites with one mean-value k-point. In all it took 61 relaxations and 26 bands in r²SCAN. r²SCAN's barrier is from single points on the deciding structures, at 520 eV with 2×2×2 k-points. HSE06's adds to each of those the change from r²SCAN to HSE06 in the 64-site cell, where both relaxed the forms and the bands. HSE06 had no search of its own. The number of unpaired electrons was held, and a path on which it changes could be lower. A charged cell has a uniform background, and no correction, which would nearly cancel in a barrier. There is no zero-point, thermal, spin–orbit or added dispersion term.", "known_errors": "Against measured barriers of interstitials, r²SCAN missed 13 in covalent semiconductors, mostly silicon, by 0.11 eV on average (at worst 0.75 too low); 5 of H, Li and He in TiO₂, SnO₂ and In₂O₃ by 0.42 eV on average (at worst 1.15 too low); and 10 loosely measured ones, most in nitrides, by 0.43 eV on average (at worst 1.15 too low). HSE06 did about as well. None was of a halogen or in HfO₂, ZrO₂ or Al₂O₃, and a measured barrier can include trapping or be along a harder direction. The search can miss a lower form or path. A second one, with other random starts and twice the effort, moved 3 of 97 barriers by over 0.1 eV. VASP, on the same structures, came within 0.02 eV of 18 r²SCAN barriers of closed-shell defects in hosts with a gap, on average, and 0.11 at worst.", "migration_barrier_eV": {"r2SCAN": 0.23, "HSE06": null}, "r2SCAN_barrier_is_for_travel": "in all three dimensions", "why_null": {"HSE06": "The runs for its lowest form or its highest saddle gave no result."}, "directions": {"about": "These are r²SCAN's as relaxed, and those by extent count from form A. Directions and planes are in the conventional cell, and stand for their equivalents, which together may span more dimensions than one path does. All but the lowest had a lighter search, and so are upper bounds.", "r2SCAN_barriers_by_extent_of_travel_eV": {"in all three dimensions": 0.26}}, "path": {"about": "Structures and energies here are r²SCAN's as relaxed, before the final single points, and energies count from form A. A letter stands for all of a form's copies by symmetry, and a hop may be taken either way. Up to five of the lowest forms are listed, with those on the path. Other atoms than those named may lie well off their sites.", "forms": {"A": {"r2SCAN_energy_eV": 0.0, "is": "Ni between the sites. Nearest to the guest are 3 As at 2.34 to 2.39 Å and 3 Ga at 2.47 to 2.49 Å."}, "B": {"r2SCAN_energy_eV": 0.25, "is": "Ni between the sites. Nearest to the guest are 4 Ga at 2.50 to 2.61 Å and 6 As at 2.76 to 2.95 Å."}}, "hops": [{"hop": 1, "between": ["A", "A"], "largest_moves": "Ni by 2.4 Å", "r2SCAN_energies_along_it_eV": [0.0, 0.12, 0.26, 0.25, 0.26, 0.13, 0.02], "is_the_highest": true, "its_moments_or_occupations_change_on_the_way": true}, {"hop": 2, "between": ["A", "A"], "largest_moves": "Ni by 1.6 Å", "r2SCAN_energies_along_it_eV": [0.0, 0.1, 0.24, 0.1, 0.0]}], "a_sequence_of_hops_that_repeats": [1, 2], "at_the_highest_saddle": "Nearest to the guest are 3 Ga at 2.46 to 2.47 Å, 3 As at 2.57 to 2.58 Å and 1 Ga at 2.95 Å."}, "r2SCAN_as_relaxed_by_sites_in_the_supercell_eV": {"64": 0.23, "216": 0.26, "64, for the larger cell's form and saddle": 0.23}, "structures": {"about": "The cells are the host's r²SCAN ones. The atoms are those within 4.5 Å of the guest, in Å from it, as r²SCAN relaxed them. The saddle needn't lie beside the lowest form.", "space_group": "F-43m (216)", "conventional_cell_ang": [[5.667, 0.0, 0.0], [0.0, 5.667, 0.0], [0.0, 0.0, 5.667]], "supercell_ang": [[0.0, 0.0, 17.001], [17.001, 0.0, 0.0], [0.0, 17.001, 0.0]], "lowest_form": ["Ni 0.00 0.00 0.00", "As -0.82 -0.82 2.03", "As -0.86 2.07 -0.83", "As 2.07 -0.86 -0.83", "Ga 0.56 0.56 -2.34", "Ga -2.36 0.61 0.54", "Ga 0.61 -2.36 0.54", "As 2.00 2.00 1.99", "Ga 0.60 0.60 3.44", "Ga 0.60 3.45 0.59", "Ga 3.45 0.60 0.59", "As -3.71 -0.85 -0.87", "As -0.85 -3.71 -0.87", "As -0.85 -0.85 -3.71", "Ga -2.26 -2.26 -2.27"], "highest_saddle": ["Ni 0.00 0.00 0.00", "Ga 1.76 -1.21 1.21", "Ga -1.19 1.84 1.15", "Ga -1.19 -1.15 -1.84", "As 0.26 0.29 2.54", "As 0.26 -2.54 -0.29", "As -2.55 0.29 -0.29", "Ga 1.64 1.73 -1.73", "As 3.05 0.29 -0.29", "As 0.25 3.19 -0.32", "As 0.25 0.32 -3.19", "Ga -1.18 -1.12 3.95", "Ga -1.18 -3.95 1.12", "Ga -3.99 -1.13 1.13", "As -2.59 -2.54 2.54"]}, "warnings_in_any_run_including_those_set_aside": {"cutoff_below_recommended": "The cutoff of 420 eV is below the recommended 500 eV.", "changed_orbitals": "An atom's p, d or f electrons moved to other orbitals or atoms between two SCF runs.", "lost_moment": "An atom or the cell lost its initial magnetic moment.", "changed_spin": "The magnetic moment of an atom or the cell changed by 0.4 Bohr magnetons between two SCF runs.", "neb_electronic_states": "The barrier may be based on energies from two different electronic states."}, "run_times": ["a first look at one charge, with several r²SCAN relaxations side by side, in our DFT code (65 atoms): 2,054 s on 16 vCPUs (AMD EPYC).", "a stretch of the search, which is many r²SCAN relaxations and elastic bands, in our DFT code, 5 runs (65 to 217 atoms): 1,891 to 7,259 s each on 32 vCPUs (AMD EPYC, Intel Xeon).", "r²SCAN single point, in our DFT code, 2 runs (65 atoms): 105 to 108 s each on 16 vCPUs (AMD EPYC).", "r²SCAN single point, at the higher cutoff and on the finer mesh, in our DFT code, 3 runs (217 atoms): 624 to 993 s each on 32 vCPUs (AMD EPYC).", "relaxations in r²SCAN and then in HSE06, in our DFT code (65 atoms): 1,464 s on 16 vCPUs (AMD EPYC).", "relaxations in r²SCAN and then in HSE06, in our DFT code (65 atoms): 931 s on 32 vCPUs (AMD EPYC).", "elastic bands in r²SCAN and then in HSE06, with their ends' relaxations, in our DFT code, 4 runs (65 atoms): 2,991 to 9,646 s each on 32 vCPUs (AMD EPYC, Intel Xeon)."]}